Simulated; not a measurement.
{"formula": "CsCoScTe3", "space_group": "Cmcm", "property": "magnetic ordering temperature, exchange couplings and magnons", "method": {"name": "r²SCAN linear response, with a classical Monte Carlo", "program": "The DFT code and UppASD 6.0.2", "known_error": "On insulators it came within a fifth of the measured ordering temperature for 10 of 16 in our first test, but within a quarter for only 3 of 11 in a second, where it gave 0.5 to 5 times the measured one."}, "notes": ["The spins are turned slightly, with all the electrons free to relax, and the energy is mapped on E = −Σ J e·e over pairs of unit vectors, so a positive J favours parallel spins.", "The response is on a k-mesh of 45 points, with 252 empty bands and a smearing of 0.05 eV.", "The Curie–Weiss temperature is much rougher than an ordering temperature, and can have the wrong sign where couplings compete.", "A coupling's neighbours are the number of such pairs that an atom of its first site has, on average.", "With the same couplings, quantum spins S would have mean-field and Curie–Weiss temperatures (S + 1)/S times as large as these classical ones.", "The values leave out spin–orbit coupling.", "The remaining notes are on the crystal's structure and ground state.", "r²SCAN's large moments can open a gap in a chalcogenide or pnictide of Fe, Co or Ni that is really a metal, as FeSe is, though a real gap may also be over twice as wide.", "r²SCAN+rVV10 can choose the wrong magnetic order, or give one to a crystal that really has none.", "r²SCAN puts the magnetic metals Cr, Fe and Co too low in energy beside many of their compounds, so this crystal's energy above the hull may be too high."], "caution": "Some of these results are doubtful; see the notes after them.", "structure": {"cell": {"a": 4.201, "b": 16.836, "c": 11.101}, "sites": [["Cs", "4c", 0, 0.2556, 0.25], ["Co", "4c", 0, 0.5354, 0.25], ["Sc", "4a", 0, 0, 0], ["Te", "4c", 0, 0.9435, 0.25], ["Te", "8f", 0, 0.3831, 0.5539]], "relaxed_in": "r²SCAN+rVV10", "starting_structure": "a calculated one from the Alexandria database"}, "values": {"neel_temperature_K": 118, "mean_field_temperature_K": 243, "curie_weiss_temperature_K": -228, "model_keeps_the_order": true, "magnon_bandwidth_meV": 48, "fastest_magnon_speed_km_per_s": 30, "mean_spins_with_what_they_induce_μB": {"Co": 2.73}, "chief_couplings": [{"pair": "Co–Co", "distance_Å": 4.2, "neighbours": 2, "spins": "opposed", "J_meV": -17.3}, {"pair": "Co–Co", "distance_Å": 7.06, "neighbours": 4, "spins": "opposed", "J_meV": -6.5}, {"pair": "Co–Co", "distance_Å": 9.35, "neighbours": 4, "spins": "half opposed", "J_meV": -0.28}, {"pair": "Co–Co", "distance_Å": 10.14, "neighbours": 4, "spins": "parallel", "J_meV": 0.6}]}, "ground_state": {"method": "r²SCAN+rVV10", "program": "dft", "energy_above_hull_meV_per_atom": 27, "magnetic_order": "antiferromagnetic"}, "notes_on_the_results": {"notes": ["In this calculation it is an insulator.", "All of one atom's couplings add up to: Co +62.8 meV. In such a sum each counts as positive where it favours this order. The model fades them out between 7 and 14 Å, and each sum is of the faded ones, though the chief couplings are given whole. In the model, parallel spins lie 61 meV per spin above this order, with the structure held.", "In the model this order is stable against every small turn, so no spiral, canting or other order lies lower.", "In one direction its order has next to no stiffness, since its layers or chains are hardly coupled or since couplings cancel, and a lone layer or chain of such spins never quite orders. So the Monte Carlo's figure is only an estimate: the temperature at which the order spreads across the finite sample that was simulated, or across one of its layers. Whether and where the real crystal orders would depend on its anisotropy and on quantum fluctuations, which are left out.", "The magnons are from linear spin-wave theory without anisotropy. The long waves' speed in the slowest direction couldn't be settled."]}, "run_times": {"this_property": ["r²SCAN single point (24 atoms, 24 k-points, spin-polarised, light settings): 25 s on 16 vCPUs (Intel Xeon).", "r²SCAN single point with exchange couplings (24 atoms, 45 k-points, spin-polarised): 9.1 min on 32 vCPUs (Intel Xeon).", "UppASD, classical Heisenberg Monte Carlo temperature scan with the model's ground state and spin waves (4 spins and 124 couplings per cell, supercells of some thousands of spins): 86 s on 16 vCPUs (AMD EPYC).", "Together these used 5.3 vCPU-hours."]}}